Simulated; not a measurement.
{"formula": "SrAuAl2", "space_group": "Cmcm", "property": "surface energy and work function", "of": {"face": "(0 1 0)", "termination": "Sr, with 2 Al at 1.38 Å beneath it as cut"}, "method": {"name": "r²SCAN on a slab", "program": "dft", "known_error": "In our r²SCAN tests, work functions were 0.2 eV too low on average and up to 0.7 (37 faces of 16 crystals), and five elements' mean surface energies within 21% of measurement; compounds' are untested."}, "notes": ["The surface stress is rough: in our test on one face of a metal, it went from 0.8 to 1.9 N/m with the mesh and the thickness.", "The cut breaks 25.4 Sr–Al (3.65 Å), 6.3 Sr–Au (3.20 Å) and 6.3 Sr–Sr (3.88 Å) bonds per nm², for the two new faces together.", "The slab is bare and stoichiometric. A learned potential (PET-OMat) chose its cut and starting positions, from which r²SCAN relaxed it. A reconstruction may have been missed, and no other thickness was tried.", "The values leave out spin–orbit coupling."], "structure": {"cell": {"a": 4.286, "b": 11.657, "c": 7.36}, "sites": [["Sr", "4c", 0, 0.0523, 0.25], ["Au", "4c", 0, 0.7776, 0.25], ["Al", "8f", 0, 0.3294, 0.0605]], "relaxed_in": "r²SCAN", "starting_structure": "a calculated one from the Alexandria database", "slab": {"atoms": 24, "thickness_A": 17.5, "surface_cell": {"a": 4.29, "b": 7.36, "gamma": 90.0}}}, "values": {"surface_energy_J_per_m2": 0.76, "work_function_eV": 2.28, "tensile_surface_stress_averaged_over_directions_N_per_m": 0.3, "outer_atoms_move_out_from_slab_middle_A": {"Sr": -0.1}}, "ground_state": {"method": "r²SCAN", "program": "dft", "energy_above_hull_meV_per_atom": 16, "magnetic_order": "none"}, "run_times": {"this_property": ["The learned potential PET-OMat, first guess at the structure, which DFT may not use (8 atoms): 7 s on 4 vCPUs (Intel Xeon).", "The learned potential PET-OMat, screening and relaxations of candidate slabs, 3 runs (at most 112 atoms): from 32 s (1 face) to 4.2 min (14 faces) on 16 vCPUs (AMD EPYC), summing to 5.8 min.", "r²SCAN relaxation in a fixed cell, 3 runs (cell with vacuum): from 13 s (16 atoms, 81 k-points, 4 steps) to 43 s (40 atoms, 20 k-points, 6 steps) on 16 vCPUs (AMD EPYC), summing to 73 s.", "r²SCAN single point, 6 runs: from 11 s (8 atoms, 1,521 k-points) to 33 s (40 atoms, 40 k-points, cell with vacuum) on 16 vCPUs, summing to 2.4 min.", "Together these used 2.5 vCPU-hours.", "These runs were for 3 cuts of its faces together."]}}